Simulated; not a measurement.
{"formula": "Tl3BSe3", "space_group": "P2_1/m", "property": "point defect", "of": {"defect": "Be on B's site"}, "method": {"name": "HSE06 supercell at one k-point, with the atoms held where r²SCAN+rVV10 left them after a search in PBEsol, and corrected for its size", "program": "VASP 6.6.1, with our DFT code for the band gap and the permittivities, and pydefect 0.10.1 for the correction"}, "notes": ["Charges from +1 to −1 were calculated, in a supercell of 56 atoms whose images lie 12.2 Å apart. There, at one mean-value k-point, away from Γ, VASP relaxed nine defect structures with PBEsol, and then, with r²SCAN+rVV10, the best at each charge that the defect held. A relaxation stops, often at its first step in the second functional, once it is predicted to gain under 4 meV more in the first or 8 meV in the second, and that gain is counted. One that runs out of steps may have up to 50 meV left. The size correction (after Kumagai and Oba) uses a static permittivity of 22 to 32 by axis.", "Only the nearest neighbours are listed, so longer bonds may be left out.", "A shallow level's depth isn't the hybrid's own, since the model takes its mass and permittivity from the study in r²SCAN.", "The remaining notes are on the crystal's structure and ground state.", "Without spin–orbit coupling, a narrow gap in r²SCAN+rVV10 of a compound of Sb, Te, Hg or Tl can be too wide as well as too narrow.", "With spin–orbit coupling a gap in r²SCAN+rVV10 is usually too narrow, so it needn't be nearer the real one than the gap without."], "caution": "Some of these results are doubtful; see the notes after them.", "values": {"host_band_gap_eV": 1.23, "stable_charges": [0, -1], "transition_levels": [{"charges": "0/-1", "above_valence_band_eV": 0.0, "below_conduction_band_eV": 1.23, "kind": "shallow acceptor"}]}, "structure": {"cell": {"a": 5.546, "b": 10.098, "c": 6.832, "beta": 97.01}, "sites": [["Tl", "2e", 0.1921, 0.25, 0.0201], ["Tl", "4f", 0.2679, 0.5571, 0.6672], ["B", "2e", 0.6071, 0.25, 0.7389], ["Se", "2e", 0.3106, 0.25, 0.5519], ["Se", "4f", 0.2456, 0.5822, 0.1669]], "relaxed_in": "r²SCAN+rVV10", "starting_structure": "a measured one from the Crystallography Open Database"}, "ground_state": {"method": "r²SCAN+rVV10", "program": "our DFT code", "energy_above_hull_meV_per_atom": 0, "magnetic_order": "none"}, "notes_on_the_results": {"notes": ["VASP then ran HSE06 on three of the defect's structures and on the perfect cell, with the atoms held. Those are the states that were stable in r²SCAN or might become so, and the hybrid hasn't tested any other charge. The valence-band top is the perfect cell's highest level, moved by r²SCAN's step from its k-point to the true top, and the gap of 1.2 eV is HSE06's by our DFT code. These values leave out spin–orbit coupling, which narrows the ground state's gap by 0.14 eV.", "As the Fermi level rises through the gap, the defect's charge goes from 0 to −1. (0/−1) is shallow: no deeper state of its hole was found, and a hydrogen-like model with a calculated band mass of 0.48 free-electron masses binds it by under 0.01 eV. No positive state was found to be stable in the gap (though the crossing (+1/−1) lies only 0.05 eV inside the valence band).", "Counting from the valence-band top, the study from r²SCAN+rVV10's energies, in the same gap, has (0/−1) shallow, under 0.01 eV from the valence-band top by a hydrogen-like model.", "At a charge of −1, it has 3 Se at 2.14 Å, where B had 3 Se at 1.96 Å.", "In HSE06 some of the charge is in a band at a charge of 0, so that state is left out.", "These further numbers aren't settled. A state at a charge of 0 isn't counted, since some of the charge is in a band. If it is counted, then by HSE06's own states, at +1, 0 and −1, (0/−1) lies 0.11 eV inside the valence band. The energy of so spread a hole depends on the cell. At its one k-point, the perfect crystal's highest filled level lies 0.29 eV below the valence-band top, and the hole gains up to 0.09 eV by exchange with itself."], "on_the_method": {"known_error": "Only two deep acceptors' levels were checked, which were 0.06 and 0.13 eV deeper than measured."}}, "run_times": {"this_property": ["Our DFT code, r²SCAN single point (14 atoms, 24 k-points): 13 s on 4 vCPUs (AMD EPYC).", "Our DFT code, r²SCAN single point (14 atoms, 108 k-points): 11 s on 16 vCPUs (AMD EPYC).", "Our DFT code, r²SCAN single point with band energies, 3 runs (14 atoms, 24 k-points): from 10 s (bands at 57 k-points) to 13 s (bands at 78 k-points) on 16 vCPUs (AMD EPYC), summing to 33 s.", "Our DFT code, HSE06 single point with band energies (14 atoms, 40 k-points, bands at 5 k-points): 4.2 min on 16 vCPUs (AMD EPYC).", "Our DFT code, r²SCAN single point with band energies (14 atoms, 72 k-points, bands at 4 k-points): 17 s on 4 vCPUs (AMD EPYC).", "Our DFT code, r²SCAN DFPT Γ-point phonons, permittivity and Born charges with their ground state (14 atoms, 60 k-points, further k-points of its own for the field's response): 2.7 min on 16 vCPUs (AMD EPYC).", "pydefect, finite-size charge corrections, 13 runs: 2 to 3 s each on 4 vCPUs, summing to 29 s.", "Its runs, timed or not, include those on the perfect crystal, and the semilocal search for the defect's structures."]}}